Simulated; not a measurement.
{"formula": "AgInS2", "space_group": "R-3m", "property": "point defect", "of": {"defect": "Co on In's site"}, "method": {"name": "DD-RSH-CAM supercell at one k-point, with the atoms held where r²SCAN left them after a search in PBEsol, and corrected for its size", "program": "VASP 6.6.1, with our DFT code for the band gap and the permittivities, and pydefect 0.10.1 for the correction", "known_error": "Only four levels of V to Ni in semiconductors were checked, which were 0.5 eV from measured ones on average and up to 1.2."}, "notes": ["Charges from +2 to −2 were calculated, in a supercell of 48 atoms whose images lie 10.2 Å apart. There, at one mean-value k-point, away from Γ, VASP relaxed 20 defect structures with PBEsol, and then, with r²SCAN, the best at each charge that the defect held. A relaxation stops, often at its first step in the second functional, once it is predicted to gain under 4 meV more in the first or 8 meV in the second, and that gain is counted. One that runs out of steps may have up to 50 meV left. The size correction (after Kumagai and Oba) uses a static permittivity of 17 to 28 by axis. Across a direct gap of only 0.43 eV that permittivity may be too large, and so the correction too small.", "Where Co has a partly filled d or f shell, its levels are less sure, since its structures and spins are r²SCAN's, and a hybrid too can misplace such a shell.", "An electron that might trap itself beside it wasn't sought. Only the nearest neighbours are listed, so longer bonds may be left out.", "The remaining notes are on the crystal's structure and ground state.", "The measured crystal that matches it was made under high pressure, and may be only metastable at normal pressure.", "A real form can lie above another if it is made at high pressure or temperature. DFT can also misrank two forms, as r²SCAN puts rutile above anatase, and hcp Co above bcc.", "r²SCAN puts Cu's and Ag's filled d levels too high, so such a compound's gap is typically 0.6 to 1.1 eV too narrow, and can close."], "structure": {"cell": {"a": 3.787, "c": 19.266}, "sites": [["Ag", "3a", 0, 0, 0], ["In", "3b", 0, 0, 0.5], ["S", "6c", 0, 0, 0.2442]], "relaxed_in": "r²SCAN", "starting_structure": "a calculated one from the Materials Project"}, "values": {"host_band_gap_eV": 1.16, "stable_charges": [0], "transition_levels": []}, "ground_state": {"method": "r²SCAN", "program": "our DFT code", "energy_above_hull_meV_per_atom": 44, "magnetic_order": "none"}, "notes_on_the_results": {"notes": ["VASP then ran DD-RSH-CAM on one of the defect's structures and on the perfect cell, with the atoms held. Those are the states that were stable in r²SCAN or might become so, and the hybrid hasn't tested any other charge. The valence-band top is the perfect cell's highest level, moved by r²SCAN's step from its k-point to the true top, and the gap of 1.2 eV is DD-RSH-CAM's by our DFT code. DD-RSH-CAM's share of exact exchange falls from 100% at short range to 11% at long range, which is the inverse of the crystal's electronic permittivity, and is half way between at 0.4 Å.", "The defect is neutral at every Fermi level, with no level found in the gap. No positive state was found to be stable in the gap. No negative state was found to be stable in the gap.", "Counting from the valence-band top, the study from r²SCAN's energies, in HSE06's gap of 0.9 eV, has no level in the gap.", "At a charge of 0, it has 6 S at 2.37 Å, where In had 6 S at 2.65 Å.", "The remaining notes are on the crystal's structure and ground state.", "The crystal lies 44 meV per atom above another structure of this formula, a measured one (COD 1509402) in space group I-42d."]}, "run_times": {"this_property": ["Our DFT code, r²SCAN DFPT permittivity and Born charges with their ground state (4 atoms, 500 k-points, 2,916-point k-mesh for the density and further k-points of its own for the field's response): 25 s on 16 vCPUs (AMD EPYC).", "Our DFT code, RPA@r²SCAN dielectric matrix at one q-point with its ground state (4 atoms, 4 k-points, 716 empty bands, 150 eV screening cutoff): 6 s on 4 vCPUs (AMD EPYC).", "Our DFT code, DD-RSH-CAM single point (4 atoms, 196 k-points): 28 s on 16 vCPUs (Intel Xeon).", "Our DFT code, DD-RSH-CAM's screened stand-in single point with band energies (4 atoms, 196 k-points, bands at 2 k-points): 25 s on 16 vCPUs (AMD EPYC).", "Our DFT code, r²SCAN single point (4 atoms, 108 k-points): 2 s on 4 vCPUs (AMD EPYC).", "Our DFT code, HSE06 single point with band energies (4 atoms, 196 k-points, bands at 2 k-points): 20 s on 16 vCPUs (AMD EPYC).", "Our DFT code, HSE06 single point (4 atoms, 196 k-points): 10 s on 16 vCPUs (AMD EPYC).", "Our DFT code, r²SCAN single point with band energies (4 atoms, 256 k-points, bands at 4 k-points): 3 s on 4 vCPUs (AMD EPYC).", "Our DFT code, r²SCAN DFPT Γ-point phonons, permittivity and Born charges with their ground state (4 atoms, 500 k-points, 2,916-point k-mesh for the density and further k-points of its own for the field's response): 32 s on 16 vCPUs (AMD EPYC).", "pydefect, finite-size charge corrections, 18 runs: 2 to 3 s each on 4 vCPUs, summing to 38 s.", "Its runs, timed or not, include those on the perfect crystal, and the semilocal search for the defect's structures."]}}